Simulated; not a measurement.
{"formula": "UNiSb2", "space_group": "P4/nmm", "property": "Mössbauer parameters", "of": {"nucleus": "121Sb"}, "method": {"name": "r²SCAN", "program": "dft", "known_error": "In our tests its isomer shifts missed 16 measured ones by 0.5 mm/s on average, and its quadrupole couplings missed 83 measured ones of various elements, three of them Sb's, by 10% in the median."}, "notes": ["The parameters are for atoms at rest. Velocities are for the γ ray of 37.13 keV. The coupling is eQVzz, for the ground level's tabulated quadrupole moment Q of −543 mb (Stone, IAEA, INDC(NDS)-0833, 2021). A site's number counts its element's sites in the structure's order.", "The hyperfine field rests on the calculated magnetic order, leaves out its orbital and dipolar parts, and isn't given as a value. At Sb in Pd₂MnSb it was 15% too large (Phys. Rev. C 13, OSTI 7362589).", "The isomer shift is against InSb, from the density at the nucleus by a straight line that is fitted to the measured shifts of 16 sites. In our tests that line put InSb itself at +0.47 mm/s, and not at zero. How well it ranks similar crystals hasn't been tested.", "Spin–orbit coupling is left out, which can move the gradients at and beside U and Sb. In our tests it moved some heavy elements' by next to nothing, and Bi's in Bi₂Se₃ by over half.", "The gradients are those of the magnetic state, whose order, uneven filling of the orbitals or slight distortion can give a site a gradient or an asymmetry that the structure's symmetry forbids.", "The remaining notes are on the crystal's structure and ground state.", "A partly filled 5f shell has several states in r²SCAN, and a calculation can end in one that is up to 0.1 eV per atom above the lowest, with another gap and another ranking of the magnetic orders. In our tests, r²SCAN's volumes for metals with moments on uranium ran from 4% too small to 7% too large.", "DFT can miss strong correlation in the 5f bands of uranium, so the real states at the Fermi level may be quite different.", "r²SCAN can give a metal moments that are too large, or that the real one lacks, and can choose the wrong order."], "caution": "The crystal's structure or ground state is in some doubt; see the notes after the results.", "structure": {"origin_choice": 2, "cell": {"a": 4.384, "c": 9.305}, "sites": [["U", "2c", 0.25, 0.25, 0.2348], ["Ni", "2a", 0.75, 0.25, 0], ["Sb", "2b", 0.75, 0.25, 0.5], ["Sb", "2c", 0.25, 0.25, 0.8556]], "relaxed_in": "r²SCAN", "starting_structure": "a calculated one from the Materials Project"}, "values": {"sites": {"Sb1": {"isomer_shift_mm_per_s": -0.86, "quadrupole_coupling_mm_per_s": 13.97, "Vzz_1e21_V_per_m2": -31.9, "asymmetry": 0, "Vzz_axis": "along c", "contact_hyperfine_field_T": null}, "Sb2": {"isomer_shift_mm_per_s": 1.69, "quadrupole_coupling_mm_per_s": -3.01, "Vzz_1e21_V_per_m2": 6.86, "asymmetry": 0, "Vzz_axis": "along c", "contact_hyperfine_field_T": null}}, "mean_isomer_shift_mm_per_s": 0.41}, "ground_state": {"method": "r²SCAN", "program": "dft", "energy_above_hull_meV_per_atom": 30, "magnetic_order": "antiferromagnetic"}, "notes_on_the_results": {"notes": ["At Sb1 the calculation gives a contact hyperfine field of zero.", "At Sb2 the calculation gives a contact hyperfine field of size 18.1 T.", "By Löwdin's projections, Sb1's valence shell holds 1.61 s and 3.28 p electrons, of which the p orbital along the axis of Vzz holds 1.28 electrons, and the two across it 1.00 each on average; Sb2's valence shell holds 1.48 s and 3.58 p electrons, of which the p orbital along the axis of Vzz holds 1.17 electrons, and the two across it 1.20 each on average. These counts move charge from anions to cations, so they compare only between sites with like neighbours, and to about 0.03 electron. In our tests such counts followed large changes of a gradient, but not always those of about 10%. In a few test crystals an s electron was worth about −19 mm/s of shift, and a p electron +1.", "The remaining notes are on the crystal's structure and ground state.", "The ground state's moments on uranium are the spins alone, without the orbital moments that spin–orbit coupling brings. The real moments on uranium, and their order, may be quite different, and in many such metals they vanish."]}, "run_times": {"this_property": ["r²SCAN single point with electric field gradients, 2 runs (8 atoms, spin-polarised): 2.0 min (1,024 k-points) and 2.3 min (2,250 k-points) on 16 vCPUs (AMD EPYC).", "r²SCAN single point (8 atoms, 486 k-points, spin-polarised): 2.9 min on 4 vCPUs (AMD EPYC).", "Together these used 81 vCPU-minutes."]}}